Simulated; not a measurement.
{"formula": "C13H9CoNO5", "space_group": "Imma", "property": "relaxed structure and formation energy", "method": {"name": "r²SCAN+rVV10", "program": "dft", "known_error": "On molecular and organic crystals with hydrogen in our tests, none with a Hubbard U, it put 14 formation energies 0.1 eV per atom below their measured enthalpies, and made volumes 5% too small, on average. Its competing phases and elements may have used any of our builds. Put on one zero, their energies agreed within 0.13 meV per atom in nine of ten, but about one magnetic run in fifty ended in another state."}, "notes": ["The hull is built from a list of measured and predicted phases of these elements, in the same method. Most of those were relaxed by a learned potential and then loosely by DFT, which in a few left the potential's cell as it was.", "In our tests the cohesive energies of 22 transition metals missed by 0.4 eV per atom on average, and a compound carries its elements' errors in proportion.", "The formation energy leaves out zero-point energy, which matters with so much hydrogen.", "An organic compound can lie far above the hull and still keep, since its bonds change only over high barriers.", "The groups are judged by their atoms' distances, and leave out bonds to metals.", "A label such as H1 counts that element's sites, in the structure's order.", "The formation energy is relative to N₂ molecules, H₂ molecules, ferromagnetic fcc Co (lower in r²SCAN+rVV10 than its usual form), graphite and O₂ molecules.", "Our list of phases has no other structure of this formula, so none was compared.", "Its gap is called direct or indirect in the zone of the magnetic cell, which is twice as large as the crystal's primitive cell and folds its bands.", "Without a U, the gap in r²SCAN+rVV10 of a compound with moments on an open d shell can be several times too narrow.", "r²SCAN+rVV10 can choose the wrong magnetic order, or give one to a crystal that really has none."], "caution": "Some of these results are doubtful; see the notes after them.", "structure": {"cell": {"a": 7.025, "b": 19.338, "c": 9.093}, "sites": [["N", "4e", 0, 0.25, 0.5105], ["H", "4e", 0, 0.25, 0.9305], ["H", "8h", 0, 0.1445, 0.5115], ["H", "8h", 0, 0.1387, 0.7896], ["H", "16j", 0.1967, 0.061, 0.4544], ["Co", "4c", 0.25, 0.25, 0.25], ["C", "4e", 0, 0.25, 0.8116], ["C", "8h", 0, 0.0688, 0.0484], ["C", "8h", 0, 0.143, 0.0976], ["C", "8h", 0, 0.1891, 0.5823], ["C", "8h", 0, 0.1881, 0.7337], ["C", "16j", 0.1713, 0.034, 0.0243], ["O", "4e", 0, 0.25, 0.3639], ["O", "16j", 0.1599, 0.1714, 0.1144]], "relaxed_in": "r²SCAN+rVV10", "before_relaxation": {"source": "a measured one from the Crystallography Open Database", "space_group": "Imma", "cell": {"a": 7.228, "b": 19.392, "c": 9.387}, "sites": [["N", "4e", 0, 0.25, 0.5077], ["H", "4e", 0, 0.25, 0.8983], ["H", "8h", 0, 0.1473, 0.5268], ["H", "8h", 0, 0.1465, 0.7743], ["H", "16j", 0.2275, 0.0567, 0.4584], ["Co", "4c", 0.25, 0.25, 0.25], ["C", "4e", 0, 0.25, 0.7993], ["C", "8h", 0, 0.0685, 0.0475], ["C", "8h", 0, 0.1437, 0.1003], ["C", "8h", 0, 0.1885, 0.5775], ["C", "8h", 0, 0.1882, 0.7251], ["C", "16j", 0.1606, 0.0345, 0.0247], ["O", "4e", 0, 0.25, 0.3641], ["O", "16j", 0.1546, 0.1716, 0.1175]]}}, "values": {"formation_energy_eV_per_atom": -0.304, "energy_above_hull_meV_per_atom": 253, "cohesive_energy_eV_per_atom": 5.31, "band_gap_eV": 1.4, "gap_is_direct": true, "least_direct_gap_eV": 1.4, "density_g_per_cm3": 1.71, "volume_Å3_per_atom": 10.65, "magnetic_order": "antiferromagnetic", "kind_of_order_is_decided_in_this_method": true, "net_moment_μB_per_formula_unit": 0.0, "covalent_groups_of_non_metals_per_formula_unit": {"C5H5NO": 1, "C8H4O4": 1}, "dimensions_of_bonding": 3, "is_polar": false, "nearest_neighbours_Å": {"H–C": 1.08, "C–O": 1.26, "N–O": 1.33, "C–C": 1.38, "Co–O": 2.04}, "neighbours": {"N": "1 O at 1.33 Å and 2 C at 1.35 Å", "H1, H2, H3 and H4": "1 C at 1.08 Å", "Co": "6 O (2 at 2.04 and 4 at 2.06 Å) [CoO₆ octahedron, angles 85 to 95°]", "C1, C5 and C6": "1 H at 1.08 Å and 2 C at 1.38 to 1.40 Å (C–C–C 119 to 120°)", "C2": "3 C (2 at 1.40 and 1 at 1.50 Å)", "C3": "2 O at 1.26 Å (126° apart) and 1 C at 1.50 Å", "C4": "1 H at 1.08 Å, 1 N at 1.35 Å and 1 C at 1.38 Å (N–C–C 120°)", "O1": "1 N at 1.33 Å and 2 Co at 2.04 Å", "O2": "1 C at 1.26 Å and 1 Co at 2.06 Å (C–O–Co 132°)"}, "shortest_distances_of_other_pairs_Å": {"Co–Co": 3.51}, "lowest_mixture_of_other_formulas": [{"formula": "C", "share_of_atoms": 0.431}, {"formula": "(NH4)2CO3·H2O", "space_group": "Pnma", "share_of_atoms": 0.293, "formation_energy_eV_per_atom": -0.855, "structure_is_from": "OQMD"}, {"formula": "H2O", "space_group": "R-3", "share_of_atoms": 0.207, "formation_energy_eV_per_atom": -1.067, "structure_is_from": "the Materials Project"}, {"formula": "Co3O4", "space_group": "Fd-3m", "share_of_atoms": 0.06, "formation_energy_eV_per_atom": -1.409, "structure_is_from": "the Materials Project"}, {"formula": "Co", "share_of_atoms": 0.009}], "energy_above_that_mixture_meV_per_atom": 253}, "measured": ["Measured at an unlisted temperature: a = 7.228 Å, b = 19.392 Å and c = 9.387 Å (Liu et al., CrystEngComm, 2013; COD 7211484). The relaxed volume is 6.1% smaller. In the measured cell, the relaxed fractional coordinates put every atom but H within 0.12 Å of its measured place, and every H within 0.31 Å. A measured place of H is often rough, above all where it was found with X-rays, which hardly see H and put it too near the atom that it is bonded to."], "notes_on_the_results": {"notes": ["DFT reaches this structure both by itself and after a learned potential has taken the relaxation's first steps. No distortion of lower symmetry was looked for, except any that an order of spins or orbitals brings, so the crystal may be unstable against one.", "Its volume ends 6% smaller than in the measured structure from which it began.", "Through its 6 O, Co shares corners with 2 Co (Co–O–Co 119°). That count leaves out N and C.", "In its magnetic order, a distortion shifts atoms by up to 0.03 Å, which is averaged out in the structure that is given."]}, "run_times": {"relaxation_and_ground_state": ["The learned potential PET-OMat, first guess at the structure, which DFT may not use (58 atoms): 18 s on 4 vCPUs (Intel Xeon).", "r²SCAN+rVV10 single point, 15 runs (spin-polarised): from 7 s (58 atoms, 9 k-points, light settings) to 69 s (116 atoms, 40 k-points) on 16 vCPUs (AMD EPYC), summing to 5.5 min.", "r²SCAN+rVV10 single point (58 atoms, 9 k-points, light settings): 15 s on 4 vCPUs (AMD EPYC).", "r²SCAN+rVV10 relaxation, 3 runs (spin-polarised): from 23 s (58 atoms, 9 k-points, 8 steps) to 64 s (116 atoms, 15 k-points, 6 steps) on 16 vCPUs (AMD EPYC), summing to 2.0 min.", "r²SCAN+rVV10 single point with band energies, 2 runs (116 atoms, 40 k-points, spin-polarised): 85 s (bands at 10 k-points) and 1.8 min (bands at 26 k-points) on 16 vCPUs (AMD EPYC).", "Together these used 2.9 vCPU-hours."]}}